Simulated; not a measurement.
{"formula": "Ti2PtGe2", "space_group": "C2/m", "property": "electric field gradients and quadrupole couplings", "method": {"name": "r²SCAN", "program": "dft", "known_error": "These runs use's own PAW data, which differ from the ground state's."}, "notes": ["The gradients are for atoms at rest. Vzz is the tensor's principal value of largest size. A coupling is the size of eQVzz/h, for the isotope's tabulated quadrupole moment Q (Stone, IAEA, INDC(NDS)-0833, 2021). A site's number counts its element's sites in the structure's order.", "Spin–orbit coupling is left out, which can move the gradients at and beside Pt. In our tests it moved some heavy elements' by next to nothing, and Bi's in Bi₂Se₃ by over half.", "We haven't compared a gradient at Pt with measurement, so the known error doesn't cover it."], "caution": "Some of these results are doubtful; see the notes after them.", "structure": {"cell": {"a": 9.713, "b": 3.949, "c": 9.398, "beta": 116.04}, "sites": [["Ti", "4i", 0.011, 0, 0.1848], ["Ti", "4i", 0.175, 0, 0.6019], ["Pt", "4i", 0.2916, 0, 0.1726], ["Ge", "4i", 0.361, 0, 0.942], ["Ge", "4i", 0.447, 0, 0.6071]], "relaxed_in": "r²SCAN", "starting_structure": "a guess, made by putting other elements into a known structure and scaling its cell"}, "values": {"sites": {"Ti1": {"Vzz_1e21_V_per_m2": -2.73, "asymmetry": 0.88, "isotope": "49Ti", "quadrupole_coupling_size_MHz": 16.3, "highest_NQR_line_MHz": 3.21}, "Ti2": {"Vzz_1e21_V_per_m2": -1.6, "asymmetry": 0.58, "isotope": "49Ti", "quadrupole_coupling_size_MHz": 9.56, "highest_NQR_line_MHz": 1.98}, "Pt": {"Vzz_1e21_V_per_m2": 12.9, "asymmetry": 0.18, "Vzz_axis": "at 65° to its shortest bond (to Ge)"}, "Ge1": {"Vzz_1e21_V_per_m2": 5.74, "asymmetry": 0.98, "isotope": "73Ge", "quadrupole_coupling_size_MHz": 27.2, "highest_NQR_line_MHz": 4.16}, "Ge2": {"Vzz_1e21_V_per_m2": 5.92, "asymmetry": 0.61, "isotope": "73Ge", "quadrupole_coupling_size_MHz": 28.1, "highest_NQR_line_MHz": 4.53}}}, "ground_state": {"method": "r²SCAN", "program": "dft", "energy_above_hull_meV_per_atom": 177, "magnetic_order": "none"}, "notes_on_the_results": {"notes": ["By Löwdin's projections in the DFT code, Pt's d orbitals hold 8.95 electrons, and dxy + dx²−y² − (dxz + dyz)/2 − dz² is −0.03, with z along the axis of Vzz. These counts move charge from anions to cations, so they compare only between sites with like neighbours, and to about 0.03 electron. A positive imbalance makes Vzz more positive, but uneven p orbitals, which aren't counted, often outweigh it.", "The gradient at Pt is what is left of large parts that cancel.", "At Ti1, Ti2, Ge1 and Ge2, a coarser mesh of k-points may change the gradient by up to a quarter, or by 0.04 × 10²¹ V/m² where it is small.", "Where the asymmetry is near 1, Vzz's sign and axis say little."]}, "run_times": {"this_property": ["r²SCAN single point with electric field gradients (10 atoms, 2,688 k-points): 92 s on 16 vCPUs (Intel Xeon).", "r²SCAN single point with electric field gradients on a coarser k-mesh as a check (10 atoms, 1,200 k-points): 3.4 min on 4 vCPUs (Intel Xeon).", "r²SCAN single point (10 atoms, 540 k-points): 16 s on 16 vCPUs (AMD EPYC).", "Together these used 42 vCPU-minutes."]}}